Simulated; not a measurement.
{"formula": "Y3Mg3CuZnGa", "space_group": "P-6", "property": "electric field gradients and quadrupole couplings", "method": {"name": "r²SCAN", "program": "dft", "known_error": "In our tests on 74 crystals, 83 quadrupole couplings of various elements lay typically 10% from the measured ones, and within 25% four times in five, though small ones can be far off."}, "notes": ["The gradients are for atoms at rest. Vzz is the tensor's principal value of largest size. A coupling is the size of eQVzz/h, for the isotope's tabulated quadrupole moment Q (Stone, IAEA, INDC(NDS)-0833, 2021)."], "caution": "Some of these results are doubtful; see the notes after them.", "structure": {"cell": {"a": 7.307, "c": 4.313}, "sites": [["Y", "3j", 0.4145, 0.0047, 0], ["Mg", "3k", 0.0011, 0.7605, 0.5], ["Cu", "1a", 0, 0, 0], ["Zn", "1d", "1/3", "2/3", 0.5], ["Ga", "1f", "2/3", "1/3", 0.5]], "relaxed_in": "r²SCAN", "starting_structure": "a calculated one from the Open Quantum Materials Database"}, "values": {"sites": {"Y": {"Vzz_1e21_V_per_m2": -4.62, "asymmetry": 0.91}, "Mg": {"Vzz_1e21_V_per_m2": 0.1, "asymmetry": 0.33, "isotope": "25Mg", "quadrupole_coupling_size_MHz": 0.457, "highest_NQR_line_MHz": 0.134}, "Cu": {"Vzz_1e21_V_per_m2": 0.29, "asymmetry": 0.0, "Vzz_axis": "along c", "isotope": "63Cu", "quadrupole_coupling_size_MHz": 1.54, "highest_NQR_line_MHz": 0.768}, "Zn": {"Vzz_1e21_V_per_m2": -1.29, "asymmetry": 0.0, "isotope": "67Zn", "quadrupole_coupling_size_MHz": 3.8, "highest_NQR_line_MHz": 1.14}, "Ga": {"Vzz_1e21_V_per_m2": -7.36, "asymmetry": 0.0, "isotope": "69Ga", "quadrupole_coupling_size_MHz": 30.4, "highest_NQR_line_MHz": 15.2}}}, "ground_state": {"method": "r²SCAN", "program": "dft", "energy_above_hull_meV_per_atom": 4, "magnetic_order": "none"}, "notes_on_the_results": {"notes": ["At Cu, a coarser mesh of k-points changes the gradient by 23%.", "By Löwdin's projections, Cu's d orbitals hold 9.79 electrons, and dxy + dx²−y² − (dxz + dyz)/2 − dz² is −0.02, with z along the axis of Vzz. These counts move charge from anions to cations, so they compare only between sites with like neighbours, and to about 0.03 electron. A positive imbalance makes Vzz more positive, but uneven p orbitals, which aren't counted, often outweigh it.", "At Y, Mg, Zn and Ga, a coarser mesh of k-points may change the gradient by up to a quarter, or by 0.04 × 10²¹ V/m² where it is small.", "Where the asymmetry is near 1, Vzz's sign and axis say little."]}, "run_times": {"this_property": ["r²SCAN single point with electric field gradients, 2 runs (9 atoms): 15 s (1,125 k-points) and 25 s (2,299 k-points) on 16 vCPUs (AMD EPYC).", "r²SCAN single point (9 atoms, 588 k-points): 46 s on 4 vCPUs (AMD EPYC).", "Together these used 14 vCPU-minutes."]}}